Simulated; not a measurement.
{"series": "Ions by the loss of H from OsHₙ, in the gas", "what_changes": "the number of H ligands, n", "about": "These values are gathered from the members' own records, and the series may have further members that aren't given here. A pair of members is compared in the methods that have both. The methods disagree on it if two put it in opposite orders, each by more than any stated margin, and it's otherwise too close to tell if one is within that margin. Signs are counted likewise. A percentage is null where the mean size is within the margin. Agreement between methods doesn't show that they're right.", "quantities": [{"quantity": "the threshold at 0 K of dissociative attachment, with the electron on what is lost, in eV", "methods_and_checks": ["A threshold is the least energy that an electron has to bring for the parts at rest, with no barrier or resonance calculated, and a negative one means that the step gives out energy. Single points in PySCF, in a triple-zeta basis with diffuse functions (quadruple zeta for CCSD(T)), on ωB97X-D3(BJ) structures, with a shared spin–orbit shift and, unless the value is vertical, zero-point energy. A member may never have been made. Each ion has the lowest form that any start reached. Other isomers weren't searched for, and may lie lower. Thresholds of attachment aren't checked against measurements."], "members": [{"member": "e⁻ + OsH → Os + H⁻", "ωB97M-V": 1.82, "PBE0-D3(BJ)": 2.06, "r²SCAN-D4": 2.09, "B2GP-PLYP-D3(BJ)": 2.0, "CCSD(T)": 1.77}, {"member": "e⁻ + OsH2 → OsH + H⁻", "ωB97M-V": 1.96, "PBE0-D3(BJ)": 2.27, "r²SCAN-D4": 2.34, "B2GP-PLYP-D3(BJ)": 2.21, "CCSD(T)": 2.05}, {"member": "e⁻ + OsH3 → OsH2 + H⁻", "ωB97M-V": 2.2, "PBE0-D3(BJ)": 2.33, "r²SCAN-D4": 2.36, "B2GP-PLYP-D3(BJ)": 2.42, "CCSD(T)": 2.27}, {"member": "e⁻ + OsH4 → OsH3 + H⁻", "ωB97M-V": 2.17, "PBE0-D3(BJ)": 2.3, "r²SCAN-D4": 2.33, "B2GP-PLYP-D3(BJ)": 2.4, "CCSD(T)": 2.26}], "agreement": {"margin": 0.05, "all methods": {"on_each_member's_sign": {"agree": 4, "disagree": 0}, "on_each_pair's_order": {"agree": 3, "disagree": 0, "too_close_to_tell": 3}}, "PBE0-D3(BJ) against ωB97M-V": {"on_each_member's_sign": {"agree": 4, "disagree": 0}, "on_each_pair's_order": {"agree": 4, "disagree": 0, "too_close_to_tell": 2}, "mean_difference": 0.202, "mean_absolute_difference_as_percent_of_the_mean_size": 9.9, "mean_absolute_difference_in_changes_between_members_as_percent_of_their_mean_size": 48.1}, "r²SCAN-D4 against ωB97M-V": {"on_each_member's_sign": {"agree": 4, "disagree": 0}, "on_each_pair's_order": {"agree": 3, "disagree": 0, "too_close_to_tell": 3}, "mean_difference": 0.242, "mean_absolute_difference_as_percent_of_the_mean_size": 11.9, "mean_absolute_difference_in_changes_between_members_as_percent_of_their_mean_size": 57.0}, "B2GP-PLYP-D3(BJ) against ωB97M-V": {"on_each_member's_sign": {"agree": 4, "disagree": 0}, "on_each_pair's_order": {"agree": 5, "disagree": 0, "too_close_to_tell": 1}, "mean_difference": 0.22, "mean_absolute_difference_as_percent_of_the_mean_size": 10.8, "mean_absolute_difference_in_changes_between_members_as_percent_of_their_mean_size": 16.3}, "CCSD(T) against ωB97M-V": {"on_each_member's_sign": {"agree": 4, "disagree": 0}, "on_each_pair's_order": {"agree": 5, "disagree": 0, "too_close_to_tell": 1}, "mean_difference": 0.05, "mean_absolute_difference_as_percent_of_the_mean_size": 3.7, "mean_absolute_difference_in_changes_between_members_as_percent_of_their_mean_size": 32.6}}}, {"quantity": "the threshold at 0 K of dissociative ionisation, in eV", "methods_and_checks": ["A threshold is the least energy that an electron has to bring for the parts at rest, with no barrier or resonance calculated, and a negative one means that the step gives out energy. Single points in PySCF, in a triple-zeta basis with diffuse functions (quadruple zeta for CCSD(T)), on ωB97X-D3(BJ) structures, with a shared spin–orbit shift and, unless the value is vertical, zero-point energy. A member may never have been made. Each ion has the lowest form that any start reached. Other isomers weren't searched for, and may lie lower. The check that follows covers only the members that are marked as within it. On 16 measured thresholds of dissociative ionisation (of halomethanes, three hydrides and three carbonyls), ωB97M-V is off by a mean of 0.25 eV (2.1%), which passes the limit of 3% that was set beforehand, as do its trends."], "members": [{"member": "e⁻ + OsH → Os⁺ + H + 2 e⁻", "ωB97M-V": 11.13, "PBE0-D3(BJ)": 10.82, "r²SCAN-D4": 11.0, "B2GP-PLYP-D3(BJ)": 10.91, "CCSD(T)": 10.83}, {"member": "e⁻ + OsH2 → OsH⁺ + H + 2 e⁻", "ωB97M-V": 11.06, "PBE0-D3(BJ)": 10.97, "r²SCAN-D4": 11.18, "B2GP-PLYP-D3(BJ)": 10.95, "CCSD(T)": 10.9}, {"member": "e⁻ + OsH3 → OsH2⁺ + H + 2 e⁻", "ωB97M-V": 11.3, "PBE0-D3(BJ)": 11.25, "r²SCAN-D4": 11.52, "B2GP-PLYP-D3(BJ)": 11.26, "CCSD(T)": 11.29}, {"member": "e⁻ + OsH4 → OsH3⁺ + H + 2 e⁻", "ωB97M-V": 11.37, "PBE0-D3(BJ)": 11.3, "r²SCAN-D4": 11.55, "B2GP-PLYP-D3(BJ)": 11.34, "CCSD(T)": 11.39}], "agreement": {"margin": 0.05, "all methods": {"on_each_member's_sign": {"agree": 4, "disagree": 0}, "on_each_pair's_order": {"agree": 4, "disagree": 1, "too_close_to_tell": 1}}, "PBE0-D3(BJ) against ωB97M-V": {"on_each_member's_sign": {"agree": 4, "disagree": 0}, "on_each_pair's_order": {"agree": 4, "disagree": 1, "too_close_to_tell": 1}, "mean_difference": -0.13, "mean_absolute_difference_as_percent_of_the_mean_size": 1.2, "mean_absolute_difference_in_changes_between_members_as_percent_of_their_mean_size": 72.7}, "r²SCAN-D4 against ωB97M-V": {"on_each_member's_sign": {"agree": 4, "disagree": 0}, "on_each_pair's_order": {"agree": 4, "disagree": 1, "too_close_to_tell": 1}, "mean_difference": 0.0975, "mean_absolute_difference_as_percent_of_the_mean_size": 1.4, "mean_absolute_difference_in_changes_between_members_as_percent_of_their_mean_size": 100.9}, "B2GP-PLYP-D3(BJ) against ωB97M-V": {"on_each_member's_sign": {"agree": 4, "disagree": 0}, "on_each_pair's_order": {"agree": 5, "disagree": 0, "too_close_to_tell": 1}, "mean_difference": -0.1, "mean_absolute_difference_as_percent_of_the_mean_size": 0.9, "mean_absolute_difference_in_changes_between_members_as_percent_of_their_mean_size": 58.2}, "CCSD(T) against ωB97M-V": {"on_each_member's_sign": {"agree": 4, "disagree": 0}, "on_each_pair's_order": {"agree": 5, "disagree": 1}, "mean_difference": -0.113, "mean_absolute_difference_as_percent_of_the_mean_size": 1.1, "mean_absolute_difference_in_changes_between_members_as_percent_of_their_mean_size": 100.9}}}, {"quantity": "the threshold at 0 K of dissociative attachment, with the electron on what remains, in eV", "methods_and_checks": ["A threshold is the least energy that an electron has to bring for the parts at rest, with no barrier or resonance calculated, and a negative one means that the step gives out energy. Single points in PySCF, in a triple-zeta basis with diffuse functions (quadruple zeta for CCSD(T)), on ωB97X-D3(BJ) structures, with a shared spin–orbit shift and, unless the value is vertical, zero-point energy. A member may never have been made. Each ion has the lowest form that any start reached. Other isomers weren't searched for, and may lie lower. Thresholds of attachment aren't checked against measurements."], "members": [{"member": "e⁻ + OsH → Os⁻ + H", "ωB97M-V": 1.84, "PBE0-D3(BJ)": 1.61, "r²SCAN-D4": 1.6, "B2GP-PLYP-D3(BJ)": 1.62, "CCSD(T)": 1.58}, {"member": "e⁻ + OsH2 → OsH⁻ + H", "note": "The quintet of OsH⁻ lies too close to its triplet to be sure of its spin. In the reference determinant of CCSD(T), OsH⁻ is a mixture of spins (⟨S²⟩ is 2.25, against 2.00 for a pure triplet), which makes CCSD(T) and B2GP-PLYP-D3(BJ) less sure.", "ωB97M-V": 1.96, "PBE0-D3(BJ)": 1.94, "r²SCAN-D4": 2.01, "B2GP-PLYP-D3(BJ)": 1.96, "CCSD(T)": 1.79}, {"member": "e⁻ + OsH3 → OsH2⁻ + H", "ωB97M-V": 1.52, "PBE0-D3(BJ)": 1.67, "r²SCAN-D4": 1.83, "B2GP-PLYP-D3(BJ)": 1.59, "CCSD(T)": 1.56}, {"member": "e⁻ + OsH4 → OsH3⁻ + H", "note": "The methods disagree on the spin of OsH3⁻: in CCSD(T) the singlet, at the neutral's structure, is 0.06 eV below the relaxed triplet that is given, in electronic energy. The methods disagree on the spin of OsH3⁻: the singlet is lower in r²SCAN-D4 and B2GP-PLYP-D3(BJ), by up to 0.03 eV. The relaxed OsH3⁻ is taken as the triplet in every method.", "ωB97M-V": 1.74, "PBE0-D3(BJ)": 1.82, "r²SCAN-D4": 1.97, "B2GP-PLYP-D3(BJ)": 1.79, "CCSD(T)": 1.8}], "agreement": {"margin": 0.05, "all methods": {"on_each_member's_sign": {"agree": 4, "disagree": 0}, "on_each_pair's_order": {"agree": 3, "disagree": 2, "too_close_to_tell": 1}}, "PBE0-D3(BJ) against ωB97M-V": {"on_each_member's_sign": {"agree": 4, "disagree": 0}, "on_each_pair's_order": {"agree": 4, "disagree": 2}, "mean_difference": -0.005, "mean_absolute_difference_as_percent_of_the_mean_size": 6.8, "mean_absolute_difference_in_changes_between_members_as_percent_of_their_mean_size": 87.3}, "r²SCAN-D4 against ωB97M-V": {"on_each_member's_sign": {"agree": 4, "disagree": 0}, "on_each_pair's_order": {"agree": 3, "disagree": 2, "too_close_to_tell": 1}, "mean_difference": 0.0875, "mean_absolute_difference_as_percent_of_the_mean_size": 11.8, "mean_absolute_difference_in_changes_between_members_as_percent_of_their_mean_size": 128.9}, "B2GP-PLYP-D3(BJ) against ωB97M-V": {"on_each_member's_sign": {"agree": 4, "disagree": 0}, "on_each_pair's_order": {"agree": 4, "disagree": 1, "too_close_to_tell": 1}, "mean_difference": -0.025, "mean_absolute_difference_as_percent_of_the_mean_size": 4.8, "mean_absolute_difference_in_changes_between_members_as_percent_of_their_mean_size": 64.8}, "CCSD(T) against ωB97M-V": {"on_each_member's_sign": {"agree": 4, "disagree": 0}, "on_each_pair's_order": {"agree": 3, "disagree": 1, "too_close_to_tell": 2}, "mean_difference": -0.0825, "mean_absolute_difference_as_percent_of_the_mean_size": 7.5, "mean_absolute_difference_in_changes_between_members_as_percent_of_their_mean_size": 82.4}}}]}